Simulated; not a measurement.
{"formula": "CaCo2B2N", "space_group": "I4/mmm", "property": "Bader charges", "method": {"name": "r²SCAN, with Bader's analysis of the density", "program": "our DFT code", "known_error": "In our tests on over 100 crystals, our DFT code's and VASP's mean charges of an element differed by 0.01 e in the median, and by about 0.3 e at most, in perchlorates, where our DFT code's match a calculation with all the electrons."}, "notes": ["A Bader charge is not an oxidation state: in a salt it's usually smaller, and in an alloy it also counts how the atoms share the space.", "Our own script averages the atoms' charges, and gives any maximum of the density on a bond between two like atoms of a non-metal or metalloid to those atoms.", "Electrons between the atoms, as in an electride, count as an atom's unless the density has a maximum there.", "The remaining notes are on the crystal's structure and ground state.", "r²SCAN can give a metal moments that are too large, or that the real one lacks, and can choose the wrong order.", "r²SCAN puts the magnetic metals Cr, Fe and Co too low in energy beside many of their compounds, so this crystal's energy above the hull may be too high."], "structure": {"cell": {"a": 3.447, "c": 10.457}, "sites": [["Ca", "2a", 0, 0, 0], ["Co", "4d", 0, 0.5, 0.25], ["B", "4e", 0, 0, 0.3628], ["N", "2b", 0, 0, 0.5]], "relaxed_in": "r²SCAN", "starting_structure": "a calculated one, made by putting other elements into a structure from the Materials Project or the Crystallography Open Database and relaxing it with the learned potential PET-OMat"}, "values": {"mean_charges_e": {"Ca": 1.43, "Co": -0.04, "B": 0.44, "N": -2.24}, "mean_basin_volumes_Å3": {"Ca": 11.1, "Co": 12.1, "B": 6.9, "N": 13.2}}, "ground_state": {"method": "r²SCAN", "program": "our DFT code", "energy_above_hull_meV_per_atom": 74, "magnetic_order": "antiferromagnetic"}, "run_times": {"this_property": ["Our DFT code, r²SCAN single point with Bader charges (12 atoms, 726 k-points, spin-polarised): 28 s on 16 vCPUs (AMD EPYC)."]}}